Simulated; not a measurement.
{"formula": "Na2C2", "space_group": "Immm", "property": "orbital make-up of the electronic states", "method": {"name": "r²SCAN, with Löwdin's projections of the states", "program": "our DFT code", "known_error": "In our tests on 61 crystals, our DFT code and VASP agreed within 0.05 eV on a centre and 1 point on a share nine times in ten, but another choice of orbitals often changes a share by 10 to 60% of itself, and typically moves a centre by 0.1 eV, or by 0.3 for an early metal's d and 0.7 for a metal's p."}, "notes": ["Our DFT code projects the states on free atoms' orbitals, made orthogonal by Löwdin's method, and our own script averages over energy, so counts and shares are approximate.", "A shell's centre is the mean energy of the middle 80% of its filled states, over all its element's atoms, and its marks are the means around their 10% and 90% points. Its count includes its share of the bonds, so a formally empty shell has one too.", "Energies are from the valence-band top, and states are counted down to −17 eV. A shell may have gaps between its marks, so its centre is a mean and needn't be a level. Weight in a distant band can pull a mark far out, and the centre too.", "The shares of the highest filled and the lowest empty state are means over any states that are degenerate with them. Those within 0.3 eV can differ, since a flatter band nearby can outweigh that state.", "The remaining notes are on the crystal's structure and ground state.", "The gap in r²SCAN is typically 20 to 30% too narrow, by our tests."], "caution": "Some of these results are doubtful; see the notes after them.", "values": {"filled_shells": {"C 2p": {"electrons_per_atom": 3.3, "centre_eV": -1.4, "lower_mark_eV": -6.1, "upper_mark_eV": -0.3}}, "shares_within_0.3_eV_of_the_valence_band_top_percent": {"C 2p": 72, "the rest": 28}, "shares_within_0.3_eV_of_the_conduction_band_bottom_percent": {"C 2p": 60, "the rest": 40}, "shares_of_the_highest_filled_state_percent": {"C 2p": 71, "the rest": 29}, "shares_of_the_lowest_empty_state_percent": {"C 2p": 61, "the rest": 39}}, "structure": {"cell": {"a": 4.123, "b": 5.401, "c": 6.321}, "sites": [["Na", "4i", 0, 0, 0.2455], ["C", "4g", 0, 0.384, 0]], "relaxed_in": "r²SCAN", "starting_structure": "a measured one from the Crystallography Open Database"}, "ground_state": {"method": "r²SCAN", "program": "our DFT code", "energy_above_hull_meV_per_atom": 114, "magnetic_order": "none"}, "notes_on_the_results": {"notes": ["The rest of the states lies in shells that aren't named, such as most elements' outer s, or in no orbital, as between the atoms. At the conduction-band bottom it is so large that the named shells are a poor description. Most metals' empty p shells aren't projected on, so their neighbours' counts and shares take in part of that weight."]}, "run_times": {"this_property": ["Our DFT code, r²SCAN single point with density of states (4 atoms, 7×7×7 k-mesh, 16×16×16 k-mesh for the density of states): 18 s on 4 vCPUs (AMD EPYC)."]}}